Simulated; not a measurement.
{"reaction": "RuF5 + NH3 → RuF4(NH2) + HF", "what": "Exchange of F in ruthenium pentafluoride with NH3, in the gas", "ligands": {"NH2": "amido"}, "about": "Each species is calculated as one uncharged molecule in vacuum, in its lowest form found, whatever its form in a real solid, liquid or vapour. Molecules are chosen to fill series, and some have never been made.", "series": ["Exchange of F in MF5 with NH3, in the gas", "Exchange of F in RuF5 with a co-reactant, in the gas"], "method": {"program": "The DFT code, in Gaussian basis sets, with all electrons and scalar relativity (X2C).", "structures": "Shapes, conformers and spins were searched with the learned potential OrbMol-v2. The lowest few of each spin were then relaxed in PBE0-D3(BJ), which also gave the harmonic vibrations. That used x2c-TZVPPall on C and H, and the energies' basis on other atoms.", "energies": "Single points on those structures, each with a search for lower electronic states, in x2c-TZVPPall (quadruple zeta from K on) with added diffuse functions, and with no counterpoise correction. Open shells are unrestricted, and so is a singlet where that lowers it. Each species has the spin that is lowest in ωB97M-V, which is the main method. ωB97M(2) is a double hybrid. Its second-order term can fail badly for a partly filled d shell, above all in the first row.", "CCSD(T)": "On restricted Hartree–Fock orbitals, in x2c-TZVPPall, plus MP2's change on going to x2c-QZVPPall with added diffuse functions. Hf to Hg instead have cc-pwCVTZ-PP and cc-pwCVQZ-PP, with core potentials. The valence is correlated, with any shells just under it, and the rest is frozen. It isn't extrapolated to a complete basis.", "thermal_terms": "An ideal gas at 1 bar, of rigid rotors with PBE0-D3(BJ)'s unscaled harmonic vibrations. The entropy of modes under about 100 cm⁻¹ is damped by Grimme's formula. Only one conformer counts, so entropies and free energies of floppy molecules are rough. All the methods share these terms, and the spin–orbit shift.", "charges_and_bond_orders": "Intrinsic charges and spin populations come from the DFT code's own form of intrinsic atomic orbitals, and bond orders are Wiberg–Mayer indices in similar orbitals.", "spin_orbit_coupling": "Its shift is that of self-consistent two-component PBE0, in a triple-zeta basis with spin–orbit core potentials on heavy atoms. A light degenerate radical has its first-order lowering instead, and a free F, Cl or Br atom has its hydride's shift plus that lowering (an atom's from the DFT code's built-in PBE atom)."}, "check_against_measurements": "This reaction counts as unchecked, as the check had too few cases like it. On 30 measured exchange enthalpies (nearly all the mean, per ligand, of replacing all of a centre's halides, methyls or hydrides with HF or water), ωB97M-V is off by a mean of 5 kJ/mol (11%), and passes the marks that were set beforehand.", "check_of_the_search": "Of 139 random reactions that were searched again, with 2.5 times the effort and other random starts, 0 of 263 species and 2 of 32 saddles came out over 4 kJ/mol lower. The largest fall in a barrier was 41 kJ/mol (13%). The reaction enthalpies moved by a mean of 0.1 kJ/mol (0.04%). That leaves out 1 whose repeat hadn't ended.", "products_less_reactants": {"enthalpy_at_298_K_kJ_per_mol": {"ωB97M-V": -91.5, "PBE0-D3(BJ)": -79.1, "r²SCAN-D4": -52.1, "ωB97M(2)": -99.0, "CCSD(T)": -107.9}, "agreement": "The 5 values agree on its sign. They span 56 kJ/mol, or 61% of ωB97M-V's.", "its_parts_kJ_per_mol": {"ωB97M-V electronic energy": -89.7, "spin–orbit shift": -0.4, "PBE0-D3(BJ) zero-point energy": -0.8, "heating to 298 K": -0.7}, "PBE0-D3(BJ)_entropy_at_298_K_J_per_mol_K": -18, "ωB97M-V_Gibbs_energy_at_1_bar_kJ_per_mol": {"298 K": -86, "500 K": -83, "700 K": -81}, "D3(BJ)_dispersion's_part_of_PBE0's_value_kJ_per_mol": -3.5}, "barrier": {"path": "One step, in the reactant's spin, in which one molecule of the co-reactant binds to the centre, and passes a hydrogen to the leaving ligand's donor atom. No other mechanism was searched, and one may be faster. No saddle in the product's spin was searched, nor the crossing to it, so the real rate may be higher or lower by powers of ten. Any complex of the two reactants isn't calculated here. Where a Lewis acid meets a base such as NH3 or H2O, the barrier from their complex can be higher by 100 kJ/mol or more.", "no_result": "The learned potential OrbMol-v2 found a saddle point, but neither PBE0-D3(BJ) nor ωB97M-V gave one from it that joins these reactants and products. That doesn't show that there is none."}, "species": [{"species": "RuF5", "name": "ruthenium pentafluoride", "formula": "F5Ru", "spin": "quartet", "⟨S²⟩_in_ωB97M-V": 3.762, "spins_tried": ["doublet", "quartet"], "electronic_energies_of_other_low_spins_over_this_one_kJ_per_mol": {"broken-symmetry doublet (a mixture of spins, with ⟨S²⟩ = 1.76 in ωB97M-V)": {"ωB97M-V": 58.3, "PBE0-D3(BJ)": 58.3, "r²SCAN-D4": 60.0, "ωB97M(2)": 58.5}}, "starts_relaxed": {"by the learned potential": 34, "by DFT, until clearly higher": 11}, "in_PBE0-D3(BJ)": {"bonds_to_the_centre": [{"ligand": "F", "count": 4, "distances_Å": {"Ru–F": 1.827}, "bond_order": 0.72, "relaxed_force_constant_N_per_m": 465, "ligand's_intrinsic_charge_e": -0.45}, {"ligand": "F", "count": 1, "distances_Å": {"Ru–F": 1.783}, "bond_order": 0.88, "relaxed_force_constant_N_per_m": 526, "ligand's_intrinsic_charge_e": -0.34}], "angles_degrees": {"F–Ru–F": [89, 98, 164]}, "centre's_charge_e": {"intrinsic": 2.14, "Bader": 2.51}, "centre's_intrinsic_spin_population": 2.15, "dipole_moment_D": 0.65, "highest_filled_level_eV": -10.56, "orbital_gap_eV": 4.54, "zero_point_energy_kJ_per_mol": 30.4, "entropy_at_298_K_J_per_mol_K": 356, "strongest_harmonic_infrared_bands_[cm⁻¹,km/mol]": [[239, 20], [268, 19], [701, 17], [731, 507], [754, 61]], "atoms_Å": "Ru 0.000 0.000 0.000; F 1.701 0.484 -0.459; F -0.789 0.397 -1.549; F -1.483 -0.595 0.887; F -0.210 1.625 0.808; F 0.428 -1.735 -0.378"}}, {"species": "NH3", "name": "ammonia", "formula": "H3N", "smiles": "N", "spin": "singlet"}, {"species": "RuF4(NH2)", "name": "amidotetrafluororuthenium", "formula": "H2F4NRu", "spin": "doublet", "⟨S²⟩_in_ωB97M-V": 0.757, "spins_tried": ["doublet", "quartet"], "electronic_energies_of_other_low_spins_over_this_one_kJ_per_mol": {"quartet": {"ωB97M-V": 32.5, "PBE0-D3(BJ)": 18.4, "r²SCAN-D4": 7.1, "ωB97M(2)": 40.2}}, "starts_relaxed": {"by the learned potential": 30, "by DFT, until clearly higher": 11}, "in_PBE0-D3(BJ)": {"bonds_to_the_centre": [{"ligand": "F", "count": 2, "distances_Å": {"Ru–F": 1.895}, "bond_order": 0.56, "relaxed_force_constant_N_per_m": 369, "ligand's_intrinsic_charge_e": -0.57}, {"ligand": "F", "count": 2, "distances_Å": {"Ru–F": 1.797}, "bond_order": 0.73, "relaxed_force_constant_N_per_m": 480, "ligand's_intrinsic_charge_e": -0.42}, {"ligand": "NH2", "count": 1, "distances_Å": {"Ru–N": 1.763}, "bond_order": 1.37, "relaxed_force_constant_N_per_m": 594, "ligand's_intrinsic_charge_e": 0.11}], "angles_degrees": {"F–Ru–F": [90, 91, 137, 177], "F–Ru–N": [89, 112]}, "centre's_charge_e": {"intrinsic": 1.87, "Bader": 2.25}, "centre's_intrinsic_spin_population": 0.8, "dipole_moment_D": 3.97, "highest_filled_level_eV": -8.52, "orbital_gap_eV": 3.68, "zero_point_energy_kJ_per_mol": 95.4, "entropy_at_298_K_J_per_mol_K": 357, "strongest_harmonic_infrared_bands_[cm⁻¹,km/mol]": [[648, 335], [701, 59], [745, 254], [3477, 101], [3634, 74]], "atoms_Å": "Ru 0.000 0.000 0.000; F -1.271 -1.364 -0.342; F 0.669 -0.187 -1.657; F 1.309 1.311 0.400; F -1.263 0.998 0.798; N 0.792 -1.082 1.145; H 0.418 -2.012 1.302; H 1.618 -0.769 1.645"}}, {"species": "HF", "name": "hydrogen fluoride", "formula": "HF", "smiles": "F", "spin": "singlet"}], "run_times": ["search over shapes, conformers and spins, with the learned potential OrbMol-v2, 4 runs (2 to 8 atoms): 10 to 46 s each on 4 vCPUs (AMD EPYC).", "PBE0-D3(BJ) relaxations and vibrations, in the DFT code, 4 runs (2 to 8 atoms): 4 to 2,483 s each on 4 vCPUs (AMD EPYC).", "single points in four functionals, with PBE0's charges and bond orders, in the DFT code, 6 runs (2 to 8 atoms): 9 to 186 s each on 4 vCPUs (AMD EPYC).", "PBE0 single points without and with spin–orbit coupling, in the DFT code, 4 runs (2 to 8 atoms): 3 to 47 s each on 4 vCPUs (AMD EPYC).", "CCSD(T) in a triple-zeta basis, and MP2 in a quadruple-zeta one, in the DFT code (6 atoms): 399 s on 8 vCPUs (AMD EPYC).", "CCSD(T) in a triple-zeta basis, and MP2 in a quadruple-zeta one, in the DFT code, 2 runs (2 to 4 atoms): 3 s each on 4 vCPUs (AMD EPYC).", "CCSD(T) in a triple-zeta basis, and MP2 in a quadruple-zeta one, in the DFT code (8 atoms): 387 s on 16 vCPUs (AMD EPYC).", "search for the saddle point, with the learned potential OrbMol-v2 (10 atoms): 143 s on 4 vCPUs (AMD EPYC).", "PBE0-D3(BJ) saddle search and vibrations, in the DFT code (10 atoms): 1,469 s on 4 vCPUs (AMD EPYC).", "ωB97M-V saddle search, relaxations and vibrations, in the DFT code (10 atoms): 754 s on 8 vCPUs (AMD EPYC)."]}